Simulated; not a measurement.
{"formula": "K2Pd(OH)6", "space_group": "R-3", "property": "electric field gradients and quadrupole couplings", "method": {"name": "r²SCAN", "program": "dft", "known_error": "In our tests on 74 crystals, 83 quadrupole couplings of various elements lay typically 10% from the measured ones, and within 25% four times in five, though small ones can be far off."}, "notes": ["The gradients are for atoms at rest. Vzz is the tensor's principal value of largest size. A coupling is the size of eQVzz/h, for the isotope's tabulated quadrupole moment Q (Stone, IAEA, INDC(NDS)-0833, 2021).", "Our tests had no ²H. Where water or a CH₃, NH₃ or NH₄ group turns, a measured coupling is an average, and can be far smaller.", "The remaining notes are on the crystal's structure and ground state.", "In our tests on compounds of Rh, Ir, Pd, Pt or Au with oxygen or a halogen, the gap in r²SCAN was typically 30 to 50% narrower than HSE06's, which may itself be too wide."], "values": {"sites": {"K": {"Vzz_1e21_V_per_m2": -0.75, "asymmetry": 0.0, "Vzz_axis": "along c", "isotope": "39K", "quadrupole_coupling_size_MHz": 1.09, "highest_NQR_line_MHz": 0.547}, "Pd": {"Vzz_1e21_V_per_m2": null}, "O": {"Vzz_1e21_V_per_m2": -14.0, "asymmetry": 0.57, "isotope": "17O", "quadrupole_coupling_size_MHz": 8.64, "highest_NQR_line_MHz": 2.45}, "H": {"Vzz_1e21_V_per_m2": 3.7, "asymmetry": 0.07, "isotope": "2H", "quadrupole_coupling_size_MHz": 0.256, "highest_NQR_line_MHz": 0.196}}}, "structure": {"cell": {"a": 6.396, "c": 12.611}, "sites": [["K", "6c", 0, 0, 0.2872], ["Pd", "3a", 0, 0, 0], ["O", "18f", 0.0459, 0.4623, 0.7583], ["H", "18f", 0.0194, 0.5763, 0.7995]], "relaxed_in": "r²SCAN", "starting_structure": "a calculated one, made by putting other elements into a structure from the Materials Project or the Crystallography Open Database and relaxing it with the learned potential PET-OMat"}, "ground_state": {"method": "r²SCAN", "program": "dft", "energy_above_hull_meV_per_atom": 0, "magnetic_order": "none"}, "notes_on_the_results": {"notes": ["In 10²¹ V/m², Vzz comes out as −0.3 (asymmetry 0.00) at Pd. That isn't given as a value, since it's what is left of large parts that cancel, on which our codes have disagreed."]}, "run_times": {"this_property": ["r²SCAN single point with electric field gradients (15 atoms, 7×7×7 k-mesh): 17 s on 4 vCPUs (Intel Xeon)."]}}